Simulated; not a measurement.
{"formula": "K2HfOsO6", "space_group": "Fm-3m", "property": "band gap", "method": {"name": "HSE06, without phonons or spin–orbit coupling", "program": "dft", "known_error": "In our one test on a magnet of a 4d or 5d metal HSE06's gap was about 2 eV wider than the measured one, and in 44 magnetic insulators of 3d metals it missed by 0.7 eV on average."}, "notes": ["Whether the gap is direct is judged in the zone of the magnetic cell, which is twice as large as the crystal's primitive cell and folds its bands.", "HSE06 with spin–orbit coupling isn't set up here for magnets.", "Spin–orbit coupling, which is left out, may change this gap.", "An atomic sphere holds only a third to three quarters of a 4d or 5d ion's spin.", "The remaining notes are on the crystal's structure and ground state.", "Without a U, r²SCAN can turn an insulating oxide or halide with moments into a metal.", "The magnetic orders were compared without spin–orbit coupling, which is strong on Os, and can change which is lowest.", "r²SCAN can give a metal moments that are too large, or that the real one lacks, and can choose the wrong order."], "caution": "Some of these results are doubtful; see the notes after them.", "values": {"band_gap_eV": 0.17, "gap_type": "indirect", "least_direct_gap_eV": 0.97, "band_gap_with_spin_orbit_eV": null, "sizes_of_the_largest_moments_within_atomic_spheres_μB": {"Os": 0.86}}, "structure": {"cell": {"a": 7.982}, "sites": [["K", "8c", 0.25, 0.25, 0.25], ["Hf", "4a", 0, 0, 0], ["Os", "4b", 0.5, 0.5, 0.5], ["O", "24e", 0.2601, 0, 0]], "relaxed_in": "r²SCAN", "starting_structure": "a calculated one from the Open Quantum Materials Database"}, "ground_state": {"method": "r²SCAN", "program": "dft", "energy_above_hull_meV_per_atom": 0, "band_gap_eV": 0.0, "band_gap_with_spin_orbit_eV": 0.0, "magnetic_order": "antiferromagnetic"}, "notes_on_the_results": {"notes": ["HSE06's state is the lower of two that were found with the d or f orbitals filled differently, by 11 meV per atom.", "HSE06 can hold up moments and open a false gap in a compound of a 4d or 5d metal that is really a metal, as many ruthenates and molybdates are."]}, "run_times": {"this_property": ["HSE06 single point with band energies, 6 runs (20 atoms, 64 k-points, spin-polarised): from 2.8 min (bands at 4 k-points) to 7.1 min (bands at 19 k-points) on 16 vCPUs (Intel Xeon), summing to 26 min.", "PBEsol+U single point (20 atoms, 16 k-points, spin-polarised): 17 s on 4 vCPUs (Intel Xeon).", "PBEsol+U search for the lowest filling of the orbitals (20 atoms, 16 k-points, spin-polarised, light settings): 4.8 min on 4 vCPUs (Intel Xeon).", "PBEsol+U single point, 3 runs (20 atoms, 16 k-points, spin-polarised): 17 to 22 s each on 4 vCPUs (Intel Xeon), summing to 60 s.", "Together these used 7.2 vCPU-hours."]}}